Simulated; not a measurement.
{"formula": "Hg2ZnCl6", "space_group": "C2/c", "property": "electric field gradients and quadrupole couplings", "method": {"name": "r²SCAN+rVV10", "program": "dft", "known_error": "These runs use's own PAW data, which differ from the ground state's."}, "notes": ["The gradients are for atoms at rest. Vzz is the tensor's principal value of largest size. A coupling is the size of eQVzz/h, for the isotope's tabulated quadrupole moment Q (Stone, IAEA, INDC(NDS)-0833, 2021). A site's number counts its element's sites in the structure's order.", "Spin–orbit coupling is left out, which can move the gradients at and beside Hg. In our tests it moved some heavy elements' by next to nothing, and Bi's in Bi₂Se₃ by over half.", "We haven't compared a gradient at Hg with measurement, so the known error doesn't cover it.", "The remaining notes are on the crystal's structure and ground state.", "The gap of a halide in r²SCAN+rVV10 is typically 25 to 35% too narrow, by our tests."], "caution": "Some of these results are doubtful; see the notes after them.", "values": {"sites": {"Hg": {"Vzz_1e21_V_per_m2": -36.8, "asymmetry": 0.34, "Vzz_axis": "towards a neighbouring Cl", "isotope": "201Hg", "quadrupole_coupling_size_MHz": 344, "highest_NQR_line_MHz": 175}, "Zn": {"Vzz_1e21_V_per_m2": -6.6, "asymmetry": 0.28, "isotope": "67Zn", "quadrupole_coupling_size_MHz": 19.5, "highest_NQR_line_MHz": 5.75}, "Cl1": {"Vzz_1e21_V_per_m2": 9.61, "asymmetry": 0.75, "isotope": "35Cl", "quadrupole_coupling_size_MHz": 19.0, "highest_NQR_line_MHz": 10.3}, "Cl2": {"Vzz_1e21_V_per_m2": -14.5, "asymmetry": 0.86, "isotope": "35Cl", "quadrupole_coupling_size_MHz": 28.6, "highest_NQR_line_MHz": 16.0}, "Cl3": {"Vzz_1e21_V_per_m2": 18.4, "asymmetry": 0.6, "isotope": "35Cl", "quadrupole_coupling_size_MHz": 36.4, "highest_NQR_line_MHz": 19.3}}}, "structure": {"cell": {"a": 12.45, "b": 13.456, "c": 5.993, "beta": 108.97}, "sites": [["Hg", "8f", 0.2165, 0.0928, 0.4873], ["Zn", "4e", 0, 0.3173, 0.25], ["Cl", "8f", 0.1121, 0.2564, 0.5924], ["Cl", "8f", 0.1287, 0.4164, 0.1377], ["Cl", "8f", 0.1182, 0.0845, 0.075]], "relaxed_in": "r²SCAN+rVV10", "starting_structure": "a calculated one from the Alexandria database"}, "ground_state": {"method": "r²SCAN+rVV10", "program": "dft", "energy_above_hull_meV_per_atom": 43, "magnetic_order": "none"}, "notes_on_the_results": {"notes": ["Where the asymmetry is near 1, Vzz's sign and axis say little."]}, "run_times": {"this_property": ["r²SCAN+rVV10 single point with electric field gradients (18 atoms, 90 k-points): 56 s on 4 vCPUs (Intel Xeon)."]}}